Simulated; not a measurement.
{"material": "amorphous Sn₇₄Si₁₀Al₉W₇ oxide", "family": "amorphous oxide semiconductors", "design": {"base": "Sn", "second": "Si", "second_percent": 10, "third": "W", "third_percent": 7, "fourth": "Al", "fourth_percent": 9}, "nominal_atomic_percent": {"Al": 2.98, "O": 66.94, "Si": 3.31, "Sn": 24.46, "W": 2.31}, "method": "One cell of this glass, which learned potentials quenched from the melt and DFT then relaxed. One cell's values scatter about the glass's. Springs kept the hot anions from pairing. So fast a quench leaves more disorder than a real glass has, and the composition may really crystallise or unmix. VASP then calculated the cells in r²SCAN+rVV10 at one k-point, without spin. A cell counts as relaxed if no force is over 0.15 eV/Å. A learned potential proposes how the ions follow a strain or a field, and directions in which it slides are pinned. That can leave one cell's modulus a fifth too high. The moduli are Voigt's averages, an upper bound. Neighbours are counted within 1.32 times the cation's usual distance to its three nearest anions, and their means are over the cations. The mean bond length averages each kind of bond's median. The formation energy is from the elements' crystals and molecules, whose runs had their own cutoff and k-meshes, with no correction. The electrons' responses are plain r²SCAN's. ε∞ is from our DFT code, by perturbation theory on a 3×3×3 mesh, with the cells as VASP had relaxed them. The ions' part of κ is VASP's, with Born charges from a finite field at one k-point. The spectrum is VASP's, of independent electrons on a 3×3×3 mesh, with the empty bands raised by HSE06's shift. Tauc's line is fitted where α is 30,000 to 200,000 per cm, and no gap is given where it ends well below the cells' lowest transitions. The index is at 633 nm, from our DFT code's ε∞, with that spectrum's dispersion.", "check_against_measurements": {"summary": "Against measurements on dense films and bulk glasses of oxides and oxynitrides, this method's mean error, and its root-mean-square error in a change, were: density 1% low and 5% (45 cases); Young's modulus 18% low and 21% (29 cases); index 1% high and 3% (34 cases); dielectric constant κ 3% low and 37% (76 cases); Tauc gap 13% low and 23% (31 cases, and 1 with no value). Over amorphous materials of all sorts, they were 1% high and 2% for 50 bond lengths, and 1% high and 13% for 53 coordination numbers. No formation energy or thermal conductivity was compared. Those cases had ε∞ from VASP's finite field at one k-point, so the index and κ with our DFT code's ε∞ haven't been compared with measurements.", "properties": {"density": {"bar": "met", "least_change_taken_as_resolved": "12%"}, "Young's modulus": {"bar": "missed, with an error in a change of 21% (23% among films), against a bar of 11% and 64% for predicting no change", "least_change_taken_as_resolved": "26%"}, "refractive index": {"bar": "missed, with an error in a change of 4.1% among films, against a bar of 3.5% and 19% for predicting no change", "least_change_taken_as_resolved": "7%"}, "dielectric constant κ": {"bar": "missed, with an error in a change of 37% (45% among films), against a bar of 15% and 90% for predicting no change", "least_change_taken_as_resolved": "57%"}, "mean bond length": {"bar": "missed, with an error in a change of 2.7% among films, against a bar of 2% and 22% for predicting no change", "least_change_taken_as_resolved": "4%"}, "mean coordination number": {"bar": "missed, with an error in a change of 13% (15% among films), against a bar of 10% and 69% for predicting no change", "least_change_taken_as_resolved": "17%"}}}, "atoms_in_the_cell": {"Al": 4, "O": 66, "Si": 3, "Sn": 24, "W": 2}, "density_g_per_cm3": 5.814, "youngs_modulus_gpa": 108.746, "mean_coordination": 5.333, "mean_bond_length_angstrom": 1.992, "formation_energy_ev_per_atom": -2.012, "static_dielectric_constant": 12.66, "refractive_index": 1.998, "bulk_modulus_gpa": 85.347, "shear_modulus_gpa": 42.227, "electronic_dielectric_constant": 3.837, "hse06_gap_between_levels_at_gamma_ev": 2.937, "failures": [], "structure_from_the_learned_potential": {"cubic_cell_side_angstrom": 10.868, "positions_angstrom": {"Al": [[3.812, 8.018, 0.007], [5.636, 2.508, 2.668], [10.152, 5.81, 5.191], [5.906, 2.194, 5.953]], "O": [[5.669, 3.866, 5.229], [4.967, 9.396, 4.714], [2.947, 10.607, 5.496], [8.224, 10.595, 0.655], [10.182, 4.626, 0.887], [10.456, 0.899, 1.552], [3.168, 2.726, 4.899], [6.849, 3.787, 2.47], [1.98, 1.332, 10.673], [3.858, 3.553, 9.417], [4.634, 6.632, 10.316], [2.028, 4.381, 0.647], [5.687, 9.967, 2.374], [8.783, 4.926, 9.207], [9.285, 0.586, 6.53], [1.5, 2.752, 7.375], [9.133, 10.263, 8.896], [7.215, 8.636, 7.777], [0.377, 9.7, 3.243], [3.24, 7.983, 1.697], [6.423, 5.681, 7.565], [8.063, 3.287, 5.555], [6.591, 0.448, 6.161], [4.305, 9.775, 7.679], [2.405, 8.429, 9.869], [2.239, 8.098, 6.833], [6.348, 6.311, 4.696], [1.841, 10.851, 7.894], [6.522, 1.404, 1.622], [1.269, 5.393, 3.015], [2.837, 0.224, 2.483], [9.35, 2.538, 3.371], [0.344, 7.527, 1.362], [6.531, 0.477, 9.249], [1.224, 2.757, 2.674], [0.75, 6.085, 9.862], [2.693, 8.321, 4.218], [4.869, 7.527, 6.352], [10.619, 7.291, 4.192], [6.547, 8.602, 0.211], [9.246, 7.953, 10.429], [8.583, 5.917, 6.165], [3.733, 5.179, 7.382], [4.474, 1.822, 7.133], [9.868, 3.282, 7.348], [10.804, 4.108, 4.918], [10.654, 1.337, 8.855], [4.044, 3.109, 2.125], [8.458, 10.854, 3.636], [4.258, 9.785, 10.722], [0.5, 10.023, 10.419], [9.073, 5.398, 3.578], [0.153, 8.422, 8.314], [0.422, 3.582, 9.675], [7.816, 8.85, 5.068], [8.693, 2.337, 0.246], [5.818, 1.554, 4.167], [0.304, 6.325, 6.543], [0.655, 1.206, 5.044], [6.761, 2.761, 7.58], [6.262, 3.955, 10.007], [4.696, 1.446, 10.685], [7.62, 6.031, 0.88], [3.621, 5.588, 4.034], [8.508, 8.304, 2.427], [10.725, 9.085, 6.038]], "Si": [[0.627, 7.818, 6.87], [0.657, 4.762, 10.723], [0.234, 2.817, 8.323]], "Sn": [[0.457, 7.961, 10.307], [8.494, 1.284, 2.054], [2.469, 10.477, 9.85], [9.599, 9.044, 4.107], [9.869, 2.337, 5.459], [5.419, 2.221, 8.979], [3.82, 9.447, 2.973], [7.336, 4.636, 4.173], [8.088, 4.24, 0.025], [6.581, 10.479, 4.272], [4.621, 5.544, 5.693], [7.564, 10.56, 7.693], [4.899, 5.3, 8.98], [9.851, 0.491, 10.506], [6.048, 10.692, 0.363], [8.055, 4.358, 7.478], [2.69, 3.956, 3.475], [10.72, 10.451, 7.608], [10.519, 4.149, 2.837], [3.184, 2.79, 0.296], [2.6, 1.525, 6.336], [1.012, 0.722, 3.036], [7.04, 7.364, 6.321], [1.427, 7.441, 2.956]], "W": [[3.686, 9.058, 6.249], [8.017, 7.784, 0.807]]}}, "structure_relaxed_by_dft": {"cubic_cell_side_angstrom": 10.844, "positions_angstrom": {"Al": [[3.819, 7.998, 0.008], [5.625, 2.502, 2.651], [10.132, 5.794, 5.18], [5.916, 2.204, 5.939]], "O": [[5.639, 3.863, 5.202], [4.97, 9.378, 4.719], [2.945, 10.595, 5.469], [8.208, 10.543, 0.653], [10.151, 4.616, 0.891], [10.439, 0.878, 1.554], [3.152, 2.742, 4.884], [6.842, 3.784, 2.434], [1.956, 1.323, 10.648], [3.824, 3.542, 9.378], [4.631, 6.606, 10.292], [2.026, 4.389, 0.65], [5.69, 9.951, 2.38], [8.753, 4.902, 9.218], [9.269, 0.578, 6.504], [1.496, 2.753, 7.356], [9.116, 10.235, 8.878], [7.196, 8.604, 7.775], [0.392, 9.668, 3.237], [3.25, 7.964, 1.701], [6.403, 5.664, 7.556], [8.019, 3.262, 5.537], [6.591, 0.455, 6.153], [4.31, 9.778, 7.674], [2.409, 8.4, 9.848], [2.237, 8.095, 6.822], [6.339, 6.306, 4.679], [1.847, 10.835, 7.874], [6.51, 1.403, 1.604], [1.26, 5.383, 3.018], [2.844, 0.216, 2.465], [9.317, 2.532, 3.356], [0.359, 7.513, 1.356], [6.518, 0.477, 9.238], [1.224, 2.743, 2.653], [0.726, 6.072, 9.827], [2.704, 8.294, 4.226], [4.858, 7.516, 6.343], [10.587, 7.267, 4.176], [6.507, 8.584, 0.207], [9.23, 7.94, 10.411], [8.576, 5.908, 6.172], [3.69, 5.185, 7.35], [4.47, 1.825, 7.109], [9.839, 3.282, 7.335], [10.776, 4.088, 4.912], [10.625, 1.336, 8.829], [4.037, 3.105, 2.11], [8.462, 10.835, 3.644], [4.247, 9.766, 10.71], [0.504, 10.002, 10.394], [9.051, 5.381, 3.577], [0.142, 8.401, 8.292], [0.421, 3.56, 9.672], [7.796, 8.829, 5.071], [8.683, 2.321, 0.239], [5.829, 1.558, 4.154], [0.331, 6.297, 6.514], [0.657, 1.205, 5.029], [6.75, 2.76, 7.574], [6.228, 3.938, 9.994], [4.666, 1.437, 10.66], [7.598, 6.031, 0.897], [3.622, 5.588, 3.985], [8.496, 8.302, 2.433], [10.699, 9.063, 6.017]], "Si": [[0.628, 7.795, 6.854], [0.645, 4.757, 10.703], [0.232, 2.819, 8.307]], "Sn": [[0.46, 7.947, 10.282], [8.479, 1.265, 2.046], [2.474, 10.453, 9.822], [9.584, 9.023, 4.106], [9.837, 2.324, 5.446], [5.4, 2.213, 8.959], [3.828, 9.422, 2.976], [7.312, 4.625, 4.157], [8.037, 4.223, 0.058], [6.583, 10.457, 4.274], [4.588, 5.544, 5.665], [7.545, 10.528, 7.688], [4.861, 5.284, 8.945], [9.835, 0.489, 10.485], [6.034, 10.664, 0.365], [8.041, 4.353, 7.478], [2.686, 3.953, 3.444], [10.703, 10.43, 7.592], [10.495, 4.135, 2.831], [3.159, 2.782, 0.287], [2.596, 1.53, 6.317], [1.023, 0.715, 3.029], [7.02, 7.34, 6.314], [1.429, 7.43, 2.958]], "W": [[3.687, 9.052, 6.24], [7.994, 7.787, 0.809]]}}, "run_times": ["melt and quench on the learned potential PET-MAD-S 1.6, 6 runs (97 to 102 atoms): 1,895 to 4,692 s each on 16 vCPUs (AMD EPYC, Intel Xeon).", "r²SCAN response to a field in our DFT code, 4 runs (97 to 102 atoms): 28 to 32 s each on one H100."]}